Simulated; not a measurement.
{"formula": "Pb4BiO4(PO4)", "space_group": "P-1", "property": "band gap", "method": {"name": "HSE06, without phonons or spin–orbit coupling, but for the values that name the coupling", "program": "dft", "known_error": "In our tests on 150 semiconductors to which it gave 1 to 4 eV, HSE06 missed the measured gap by 0.3 eV on average, and was up to about 1 eV too narrow in ionic ones."}, "notes": ["HSE06's band edges were sought on its k-mesh, at points where the ground state's bands lie at or near their edges, and where its own levels pointed to a narrower gap. So a place that symmetry doesn't fix is usually taken from those bands, and is only rough.", "The change that spin–orbit coupling makes to the gap is from HSE06 made self-consistent with it.", "In our tests on 16 gaps under 4 eV, HSE06 with the coupling was 0.2 eV narrower than measured on average, and it can be 1 eV narrower in an ionic crystal.", "Coordinates of k are in the reciprocal axes of the conventional cell."], "values": {"band_gap_eV": 3.49, "gap_type": "indirect, but nearly direct", "valence_top_at": "zone-boundary point k = (0, 0, 0.5)", "conduction_bottom_at": "near k = (0.09, 0, −0.28)", "least_direct_gap_eV": 3.51, "least_direct_gap_at": "zone-boundary point k = (0, 0, 0.5)", "band_gap_with_spin_orbit_eV": 3.35, "gap_type_with_spin_orbit": "indirect", "least_direct_gap_with_spin_orbit_eV": 3.38}, "structure": {"cell": {"a": 6.279, "b": 7.259, "c": 10.778, "alpha": 99.48, "beta": 106.76, "gamma": 90.07}, "sites": [["Pb", "2i", 0.2197, 0.0548, 0.1995], ["Pb", "2i", 0.2229, 0.544, 0.1976], ["Pb", "2i", 0.2652, 0.3817, 0.5265], ["Pb", "2i", 0.2666, 0.8787, 0.5277], ["Bi", "2i", 0.3214, 0.7254, 0.9001], ["P", "2i", 0.2531, 0.2031, 0.8088], ["O", "2i", -0.0092, 0.817, 0.2793], ["O", "2i", 0.0076, 0.3088, 0.2341], ["O", "2i", 0.2936, 0.0529, 0.8988], ["O", "2i", 0.2975, 0.3973, 0.899], ["O", "2i", 0.3491, 0.1039, 0.4173], ["O", "2i", 0.3592, 0.6031, 0.4134], ["O", "2i", 0.4138, 0.1811, 0.7231], ["O", "2i", 0.4977, 0.6924, 0.7634]], "relaxed_in": "r²SCAN+rVV10", "starting_structure": "a measured one from the Crystallography Open Database"}, "ground_state": {"method": "r²SCAN+rVV10", "program": "dft", "energy_above_hull_meV_per_atom": 0, "band_gap_eV": 2.93, "band_gap_with_spin_orbit_eV": 2.78, "magnetic_order": "none"}, "notes_on_the_results": {"notes": ["At their nearest, the two edges' k-points lie 0.18 Å⁻¹ apart."]}, "run_times": {"this_property": ["HSE06 single point with band energies (28 atoms, 24 k-points, bands at 5 k-points): 47 s on 32 vCPUs (AMD EPYC).", "HSE06 single point with band energies (28 atoms, 12 k-points, bands at 4 k-points): 55 s on 16 vCPUs (AMD EPYC).", "HSE06+SOC single point with band energies (28 atoms, 12 k-points, bands at 4 k-points): 3.8 min on 32 vCPUs (AMD EPYC).", "Together these used 2.7 vCPU-hours."]}}